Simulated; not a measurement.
{"layers_of": "NH2", "formula": "H2N", "series": "Only the coverage changes.", "face": "RhAl(110)", "about": "Part of a network of reactions for the thermal atomic layer deposition of RhAl on itself. The slab was cut from the crystal at rev-vdW-DF2's lattice (a = 2.990 Å), and is 6.4 Å thick, with its lowest 50% of atoms held and Al and Rh outermost. In rev-vdW-DF2 it had the lowest surface energy of 8 endings of 5 low-index faces that aren't polar, each in its smallest cell, at chemical potentials midway between those of the film's equilibria with its two neighbouring solids. In rev-vdW-DF2's tests of this slab with Cl, CO and an adatom, a finer k-mesh than the energies' moved an energy of adsorption by up to 0.04 eV (2.3%), a wider cell (where the site was the same) by 0.009 eV (0.5%), and more held layers by 0.06 eV (3.7%), where the percentages are of those energies' mean size.", "method": "Plane-wave PAW DFT in our DFT code. rev-vdW-DF2 made the structures and vibrations, from starts that learned potentials proposed, and r²SCAN+rVV10, optB88-vdW and RPBE are single points on those structures. optB88-vdW is close kin to rev-vdW-DF2, so their agreement shows little. RPBE has no dispersion, so it binds large fragments too weakly, to the slab and to each other. A star marks what is adsorbed. Energies are electronic, with no zero-point energy unless they say so. PET-MAD ran with D3 dispersion. The slab is Al32Rh32, with its lowest 32 atoms held, in a cell of 1.01 nm² by 22.5 Å, with a dipole correction. Its k-mesh is 2×2 shifted for structures and 3×3 for energies, which are extrapolated from a Gaussian smearing of 0.2 eV. Each energy had a search for lower electronic states. rev-vdW-DF2's also tested for a magnet, and the other methods have spin only where it found one. Each layer is the lowest that was found with every copy whole and touching the slab, and with no atom of the slab over about 1.8 Å from its site. It has to repeat with the cell, so an order that doesn't fit is missed. Copies may not come within bonding distance, of about 1.25 single bonds, except by metal, Si or B atoms, or as bare P. Nothing here tests a layer against breaking up, or against a compound of the film.", "known_errors": ["Against 9 binding energies of H, O and small molecules on Ru, Rh and Ir, derived from measurements, the mean absolute error was 0.33 eV (29% of the mean size) in rev-vdW-DF2, 0.49 (43%) in r²SCAN+rVV10, 0.33 (29%) in optB88-vdW and 0.29 (25%) in RPBE. In rev-vdW-DF2, all of them were too strong. RPBE's error is mostly that of NH₃ and two alkanes, which it binds too weakly or not at all. In rev-vdW-DF2, 7 differences between them of over 0.2 eV (0.61 on average) were 25% off, and 100% had the right sign. So rev-vdW-DF2 missed our pass mark (0.2 eV and 25%, with differences under 50% off and 85% right in sign). Trends between faces are barely tested. No measured case had a halogen, a precursor or a large ligand, or was on Mo or a compound.", "Against the 7 densest layers seen in vacuum on Ru and Rh, the mean absolute error was 0.10 of a layer (17% of the mean size) in rev-vdW-DF2, 0.14 (23%) in r²SCAN+rVV10, 0.10 (17%) in optB88-vdW and 0.08 (14%) in RPBE. Ours end where one more molecule binds by under 30 kT, partly at assumed temperatures, and Cl's and Br's were 56% and 31% too dense in rev-vdW-DF2, though slow sticking may limit the measured ones. Against 2 measured falls of binding with coverage on Ru, the mean absolute error was 0.18 eV (41% of the mean size) in rev-vdW-DF2, 0.15 (34%) in r²SCAN+rVV10, 0.18 (40%) in optB88-vdW and 0.07 (16%) in RPBE. So rev-vdW-DF2 met our pass mark (20% in the layers, and 0.2 eV and 50% in the falls). No measured case was of a large ligand, or on Mo or a compound.", "For 42 random fragments and faces, a search twice as long from another seed differed by 0.010 eV a copy on average over 216 counts (4% of their mean change with coverage), and 0.24 at worst, where no atom of the slab had moved by over 0.8 Å. Where one had, it was 0.037 eV a copy on average over 69 counts (11% of their mean change with coverage), and 0.23 at worst.", "In 54 random cases with no spin in the narrower cells, VASP's r²SCAN+rVV10 gave the changes in a copy's mean energy with coverage within 0.011 eV of this program's on average (2.4% of their mean size), and 0.05 eV at worst."], "search": "At each count the learned potential PET-MAD began 64 to 96 relaxations, of ordered and random arrangements and of changes to the lowest. Another learned potential also ranked the lowest, with short anneals. DFT relaxed up to 4 of each count, and a lower one may exist.", "reaction": "NH3(g) → NH2* + 0.5 H2(g)", "how_to_read": "A further copy's energy is the mean for those added since the row before. Structures have z from the clean slab's highest atom. Distances between copies leave out H. Only the last listed copy vibrates, with everything else still, and it needn't be a typical one.", "clean_face_in_rev-vdW-DF2": {"sides_Å": [[10.36, 0.0], [-3.45, 9.76]], "repeats_of_its_smallest_cell": 8, "work_function_eV": 5.05, "highest_atoms_Å": "Al 6.90 6.10 -2.19; Al 1.73 6.10 -2.19; Al 5.18 3.66 -2.19; Al 8.63 1.22 -2.19; Al 0.00 3.66 -2.19; Al 3.45 1.22 -2.19; Al 3.45 8.54 -2.19; Al -1.73 8.54 -2.19; Rh 4.32 6.10 -2.25; Rh -0.86 6.10 -2.25; Rh 2.59 3.66 -2.25; Rh 6.04 1.22 -2.25; Rh 7.77 3.66 -2.25; Rh 0.86 1.22 -2.25; Rh 0.86 8.54 -2.25; Rh 6.04 8.54 -2.25; Al 5.18 7.32 0.00; Al 0.00 7.32 0.00; Al 3.45 4.88 0.00; Al 6.91 2.44 0.00; Al -1.72 4.88 0.00; Al 1.73 2.44 0.00; Al 5.18 0.00 0.00; Al 0.00 0.00 0.00; Rh 6.04 4.88 -0.18; Rh 0.87 4.88 -0.19; Rh 4.32 2.44 -0.19; Rh 7.77 0.00 -0.19; Rh -0.86 2.44 -0.18; Rh 2.59 0.00 -0.19; Rh 2.59 7.32 -0.19; Rh -2.59 7.32 -0.19"}, "layers": [{"copies": 1, "per_nm²": 1.0, "each_further_copy_eV": {"rev-vdW-DF2": -0.51, "r²SCAN+rVV10": -0.58, "optB88-vdW": -0.55, "RPBE": -0.01, "range": "0.57 eV, 138% of their mean size (0.07 eV without RPBE)", "signs": "too near zero to tell"}, "in_rev-vdW-DF2": {"copies_by_their_bonds": {"N to 1 Al and 1 Rh": 1}, "bonds_to_the_slab_Å": {"N–Al": "1.92", "N–Rh": "2.22"}, "mean_bader_charge_e": -0.63, "work_function_eV": 4.63, "largest_move_of_a_slab_atom_Å": 0.17, "the_last_copy's_wavenumbers_cm-1": "171 293 470 610 641 718 1515 3358 3443", "structure_Å": "N 7.42 4.90 1.59; H 7.33 5.73 2.17; H 7.29 4.08 2.19"}}, {"copies": 4, "per_nm²": 4.0, "each_further_copy_eV": {"rev-vdW-DF2": -0.47, "r²SCAN+rVV10": -0.57, "optB88-vdW": -0.51, "RPBE": 0.12, "range": "0.69 eV, 165% of their mean size (0.10 eV without RPBE)", "signs": "differ, but only by RPBE's"}, "mean_of_all_copies_eV": {"rev-vdW-DF2": -0.48, "r²SCAN+rVV10": -0.57, "optB88-vdW": -0.52, "RPBE": 0.08}, "in_rev-vdW-DF2": {"copies_by_their_bonds": {"N to 1 Al and 1 Rh": 4}, "bonds_to_the_slab_Å": {"N–Al": "1.92", "N–Rh": "2.23"}, "to_the_nearest_other_copy_Å": "2.99", "mean_bader_charge_e": -0.66, "work_function_eV": 3.85, "largest_move_of_a_slab_atom_Å": 0.2, "the_last_copy's_wavenumbers_cm-1": "244 316 464 613 723 737 1490 3341 3447", "structure_Å": "N -1.21 7.34 1.51; H -1.35 8.18 2.09; H -1.26 6.52 2.11; N 7.43 4.90 1.51; H 7.29 5.74 2.09; H 7.37 4.07 2.11; N 5.70 2.46 1.51; H 5.56 3.30 2.09; H 5.65 1.63 2.11; N 0.52 9.79 1.51; H 0.38 10.62 2.08; H 0.47 8.96 2.12"}}, {"copies": 6, "per_nm²": 5.9, "each_further_copy_eV": {"rev-vdW-DF2": -0.42, "r²SCAN+rVV10": -0.48, "optB88-vdW": -0.47, "RPBE": 0.07, "range": "0.55 eV, 153% of their mean size (0.06 eV without RPBE)", "signs": "differ, but only by RPBE's"}, "mean_of_all_copies_eV": {"rev-vdW-DF2": -0.46, "r²SCAN+rVV10": -0.54, "optB88-vdW": -0.5, "RPBE": 0.08}, "in_rev-vdW-DF2": {"copies_by_their_bonds": {"N to 1 Al and 1 Rh": 6}, "bonds_to_the_slab_Å": {"N–Al": "1.92", "N–Rh": "2.24 to 2.25"}, "to_the_nearest_other_copy_Å": "2.97 to 4.39", "mean_bader_charge_e": -0.66, "work_function_eV": 3.31, "largest_move_of_a_slab_atom_Å": 0.19, "the_last_copy's_wavenumbers_cm-1": "243 306 459 616 700 728 1484 3346 3454", "structure_Å": "N 5.64 2.49 1.63; H 5.52 3.33 2.20; H 5.47 1.67 2.21; N -1.26 7.37 1.63; H -1.38 8.21 2.20; H -1.44 6.55 2.21; N 3.04 6.02 1.53; H 2.22 5.88 2.11; H 3.81 6.38 2.11; N 1.30 3.58 1.53; H 0.45 3.46 2.08; H 2.06 3.91 2.12; N 9.95 1.14 1.52; H 9.12 1.00 2.11; H 10.71 1.50 2.11; N 4.75 8.46 1.53; H 3.91 8.34 2.08; H 5.51 8.80 2.12"}}, {"copies": 8, "per_nm²": 7.9, "each_further_copy_eV": {"rev-vdW-DF2": -0.33, "r²SCAN+rVV10": -0.42, "optB88-vdW": -0.37, "RPBE": 0.29, "range": "0.71 eV, 201% of their mean size (0.09 eV without RPBE)", "signs": "differ, but only by RPBE's"}, "mean_of_all_copies_eV": {"rev-vdW-DF2": -0.43, "r²SCAN+rVV10": -0.51, "optB88-vdW": -0.47, "RPBE": 0.13}, "in_rev-vdW-DF2": {"copies_by_their_bonds": {"N to 1 Al and 1 Rh": 8}, "bonds_to_the_slab_Å": {"N–Al": "1.92", "N–Rh": "2.25"}, "to_the_nearest_other_copy_Å": "2.99", "mean_bader_charge_e": -0.66, "work_function_eV": 3.08, "largest_move_of_a_slab_atom_Å": 0.19, "the_last_copy's_wavenumbers_cm-1": "236 300 458 621 683 720 1483 3350 3455", "structure_Å": "N 5.66 2.47 1.54; H 5.48 3.31 2.10; H 5.56 1.64 2.12; N 7.39 4.91 1.54; H 7.21 5.75 2.10; H 7.29 4.08 2.12; N -1.24 7.35 1.54; H -1.42 8.19 2.10; H -1.34 6.52 2.12; N 3.94 0.03 1.54; H 3.75 0.86 2.10; H 3.84 -0.81 2.12; N 3.01 6.04 1.54; H 2.16 5.94 2.10; H 3.77 6.41 2.12; N 1.28 3.60 1.54; H 0.44 3.50 2.10; H 2.04 3.97 2.12; N 9.91 1.16 1.54; H 9.07 1.05 2.10; H 10.67 1.53 2.12; N 4.74 8.48 1.54; H 3.89 8.38 2.10; H 5.49 8.85 2.12"}}, {"copies": 9, "per_nm²": 8.9, "each_further_copy_eV": {"rev-vdW-DF2": 0.73, "r²SCAN+rVV10": 0.73, "optB88-vdW": 0.66, "RPBE": 1.3, "range": "0.64 eV, 75% of their mean size (0.07 eV without RPBE)", "signs": "agree"}, "mean_of_all_copies_eV": {"rev-vdW-DF2": -0.3, "r²SCAN+rVV10": -0.37, "optB88-vdW": -0.34, "RPBE": 0.26}, "in_rev-vdW-DF2": {"copies_by_their_bonds": {"N to 1 Al and 1 Rh": 9}, "bonds_to_the_slab_Å": {"N–Al": "1.91 to 1.99", "N–Rh": "2.19 to 2.35"}, "to_the_nearest_other_copy_Å": "2.83 to 3.15", "mean_bader_charge_e": -0.66, "work_function_eV": 2.92, "largest_move_of_a_slab_atom_Å": 0.44, "the_last_copy's_wavenumbers_cm-1": "234 368 446 589 693 735 1472 3349 3450", "structure_Å": "N 7.47 4.96 1.54; H 7.37 4.14 2.16; H 7.36 5.82 2.08; N 5.67 2.48 1.56; H 5.57 1.66 2.15; H 5.50 3.33 2.11; N 1.42 3.53 1.55; H 2.22 3.84 2.09; H 0.58 3.51 2.14; N 4.71 8.48 1.52; H 5.34 8.94 2.19; H 3.81 8.33 1.98; N -2.82 8.33 1.69; H -1.92 8.44 2.15; H -3.46 7.86 2.32; N 0.04 6.37 1.55; H 0.82 6.50 2.21; H -0.78 6.04 2.06; N 0.48 9.72 1.57; H 0.38 8.88 2.14; H 0.27 10.54 2.14; N 3.17 6.00 1.57; H 2.43 5.78 2.24; H 3.98 6.34 2.09; N -0.57 1.34 1.65; H 0.13 1.73 2.29; H -1.44 1.20 2.16"}}, {"copies": 10, "per_nm²": 9.9, "each_further_copy_eV": {"rev-vdW-DF2": 0.81, "r²SCAN+rVV10": 0.87, "optB88-vdW": 0.71, "RPBE": 1.43, "range": "0.72 eV, 75% of their mean size (0.16 eV without RPBE)", "signs": "agree"}, "mean_of_all_copies_eV": {"rev-vdW-DF2": -0.19, "r²SCAN+rVV10": -0.25, "optB88-vdW": -0.24, "RPBE": 0.38}, "in_rev-vdW-DF2": {"copies_by_their_bonds": {"N to 1 Al and 1 Rh": 9, "N to 1 Al": 1}, "bonds_to_the_slab_Å": {"N–Al": "1.90 to 2.03", "N–Rh": "2.14 to 2.33"}, "to_the_nearest_other_copy_Å": "2.79 to 3.01", "mean_bader_charge_e": -0.66, "work_function_eV": 3.09, "largest_move_of_a_slab_atom_Å": 0.37, "the_last_copy_is_bonded": "N to 1 Al and 1 Rh", "the_last_copy's_wavenumbers_cm-1": "262 336 387 620 657 731 1473 3347 3442", "structure_Å": "N 1.26 3.60 1.49; H 0.35 3.47 1.93; H 1.89 4.04 2.17; N 2.92 6.18 1.58; H 2.02 6.04 2.05; H 3.57 6.58 2.26; N 8.61 4.70 2.26; H 7.92 4.09 2.71; H 9.44 4.73 2.85; N 4.77 8.60 1.58; H 3.92 8.49 2.13; H 5.52 8.95 2.18; N -0.26 1.12 1.54; H -1.01 1.02 2.22; H 0.56 1.48 2.04; N -1.24 7.45 1.56; H -1.43 8.33 2.04; H -1.50 6.65 2.16; N 5.79 5.88 1.65; H 6.70 5.95 2.11; H 5.15 5.38 2.28; N 6.91 1.46 1.56; H 7.67 1.57 2.25; H 6.09 1.09 2.04; N 4.03 0.08 1.54; H 3.90 0.94 2.07; H 3.90 -0.73 2.15; N 4.05 3.41 1.63; H 4.97 3.43 2.07; H 3.40 2.92 2.24"}}, {"copies": 12, "per_nm²": 11.9, "mean_of_all_copies_eV": {"rev-vdW-DF2": -0.01, "r²SCAN+rVV10": -0.06, "optB88-vdW": -0.07, "RPBE": 0.58}, "in_rev-vdW-DF2": {"copies_by_their_bonds": {"N to 1 Al and 1 Rh": 9, "N to 1 Al": 2, "N to 2 Al": 1}, "bonds_to_the_slab_Å": {"N–Al": "1.89 to 2.03", "N–Rh": "2.11 to 2.29"}, "to_the_nearest_other_copy_Å": "2.66 to 3.15", "mean_bader_charge_e": -0.68, "work_function_eV": 3.03, "largest_move_of_a_slab_atom_Å": 0.98, "the_last_copy_is_bonded": "N to 2 Al", "the_last_copy's_wavenumbers_cm-1": "275 383 409 527 603 790 1489 3225 3327", "structure_Å": "N -1.40 7.27 1.62; H -1.58 6.48 2.25; H -1.73 8.13 2.09; N 0.48 0.17 2.22; H 0.77 1.08 2.59; H 0.25 -0.44 3.00; N 5.65 2.31 1.45; H 5.49 1.57 2.13; H 5.55 3.20 1.94; N 3.32 9.67 1.56; H 3.59 8.77 1.96; H 3.67 10.40 2.19; N 1.87 6.96 1.89; H 2.35 7.57 2.56; H 2.16 6.00 2.06; N 2.71 2.56 1.52; H 2.71 3.45 2.02; H 2.97 1.81 2.16; N 7.32 4.84 1.51; H 7.22 4.07 2.19; H 7.09 5.71 1.99; N 4.31 5.07 1.50; H 4.43 4.32 2.18; H 4.31 5.97 2.00; N 8.55 2.34 1.63; H 8.92 1.48 2.05; H 8.84 3.12 2.22; N 5.30 7.53 2.23; H 5.82 6.91 2.85; H 5.47 8.48 2.56; N -0.11 4.78 1.63; H 0.17 3.86 1.97; H 0.20 5.48 2.30; N 0.54 9.34 1.73; H 0.94 9.25 2.68; H -0.40 9.75 1.85"}}, {"copies": 14, "per_nm²": 13.8, "mean_of_all_copies_eV": {"rev-vdW-DF2": 0.09, "r²SCAN+rVV10": 0.04, "optB88-vdW": 0.02, "RPBE": 0.68}, "in_rev-vdW-DF2": {"copies_by_their_bonds": {"N to 1 Al and 1 Rh": 8, "N to 1 Rh": 2, "N to 2 Al": 2, "N to 1 Al": 2}, "bonds_to_the_slab_Å": {"N–Al": "1.86 to 2.01", "N–Rh": "2.15 to 2.21"}, "to_the_nearest_other_copy_Å": "2.63 to 2.90", "mean_bader_charge_e": -0.66, "work_function_eV": 3.34, "largest_move_of_a_slab_atom_Å": 1.62, "the_last_copy_is_bonded": "N to 1 Al and 1 Rh", "the_last_copy's_wavenumbers_cm-1": "416 421 541 696 878 1224 1531 2712 3412", "structure_Å": "N 5.37 2.19 1.57; H 5.34 1.32 2.10; H 5.22 2.98 2.19; N 5.96 5.02 1.99; H 6.36 4.19 2.43; H 5.10 5.24 2.49; N 4.24 9.90 1.99; H 4.63 9.07 2.43; H 3.38 10.12 2.49; N 0.63 6.28 1.51; H 1.59 6.56 1.76; H 0.37 5.57 2.22; N 1.17 9.08 1.94; H 0.71 9.76 2.56; H 1.85 8.58 2.52; N 2.35 1.40 1.51; H 3.31 1.68 1.76; H 2.09 0.69 2.22; N 6.45 7.82 1.56; H 6.68 8.70 2.02; H 6.51 7.04 2.22; N 2.90 4.20 1.94; H 2.44 4.88 2.56; H 3.58 3.70 2.52; N 3.65 7.07 1.57; H 3.62 6.20 2.10; H 3.49 7.86 2.19; N -1.26 8.33 3.07; H -0.68 8.37 3.91; H -2.16 7.93 3.34; N 0.47 3.44 3.07; H 1.04 3.48 3.91; H -0.43 3.05 3.34; N 8.17 2.94 1.55; H 8.41 3.82 2.02; H 8.24 2.16 2.22; N 10.12 0.94 1.36; H 9.17 0.75 1.79; H 10.75 1.16 2.13; N 8.39 5.82 1.36; H 7.45 5.63 1.79; H 9.03 6.04 2.13"}}, {"copies": 15, "per_nm²": 14.8, "mean_of_all_copies_eV": {"rev-vdW-DF2": 0.22, "r²SCAN+rVV10": 0.18, "optB88-vdW": 0.14, "RPBE": 0.81}, "in_rev-vdW-DF2": {"copies_by_their_bonds": {"N to 1 Al and 1 Rh": 11, "N to 1 Al": 3, "N to 2 Al": 1}, "bonds_to_the_slab_Å": {"N–Al": "1.86 to 2.11", "N–Rh": "2.11 to 2.26"}, "to_the_nearest_other_copy_Å": "2.58 to 2.83", "mean_bader_charge_e": -0.68, "work_function_eV": 2.99, "largest_move_of_a_slab_atom_Å": 1.63, "the_last_copy_is_bonded": "N to 1 Al and 1 Rh", "the_last_copy's_wavenumbers_cm-1": "281 360 562 727 826 873 1497 3326 3438", "structure_Å": "N 1.77 0.53 1.80; H 0.86 0.14 2.07; H 2.37 0.53 2.64; N 7.39 7.43 2.08; H 7.81 6.75 2.72; H 7.76 8.35 2.31; N 0.64 7.97 1.94; H -0.23 8.08 2.48; H 1.31 7.50 2.57; N -0.27 5.31 1.62; H 0.18 4.70 2.33; H -0.15 6.25 1.97; N 7.77 4.77 3.29; H 7.25 5.42 3.89; H 8.53 4.41 3.88; N 4.28 0.67 3.30; H 4.93 1.34 3.73; H 4.04 0.00 4.03; N 5.87 9.70 1.39; H 5.76 9.00 2.13; H 5.78 10.62 1.84; N 2.44 5.15 1.45; H 2.23 6.12 1.64; H 2.06 4.59 2.21; N 8.94 2.97 1.66; H 8.27 2.31 2.05; H 9.67 3.08 2.36; N 3.31 2.69 1.60; H 3.58 3.60 1.97; H 3.54 2.01 2.36; N 6.35 2.97 1.41; H 6.80 3.34 2.27; H 5.36 2.82 1.63; N 4.05 7.47 1.39; H 3.68 7.04 2.25; H 3.98 8.47 1.50; N 1.01 3.04 3.13; H 1.88 3.05 3.68; H 0.36 2.53 3.74; N 6.43 0.27 1.55; H 6.79 -0.16 2.42; H 6.51 1.28 1.77; N 5.32 5.33 2.10; H 5.86 4.78 2.77; H 4.31 5.19 2.23"}}, {"copies": 16, "per_nm²": 15.8, "mean_of_all_copies_eV": {"rev-vdW-DF2": 0.41, "r²SCAN+rVV10": 0.41, "optB88-vdW": 0.31, "RPBE": 1.01}, "in_rev-vdW-DF2": {"copies_by_their_bonds": {"N to 1 Al and 1 Rh": 8, "N to 1 Al": 8}, "bonds_to_the_slab_Å": {"N–Al": "1.91 to 1.93", "N–Rh": "2.10"}, "to_the_nearest_other_copy_Å": "2.76", "mean_bader_charge_e": -0.71, "work_function_eV": 3.8, "largest_move_of_a_slab_atom_Å": 1.01, "the_last_copy_is_bonded": "N to 1 Al", "the_last_copy's_wavenumbers_cm-1": "267 311 451 536 639 717 1530 3365 3448", "structure_Å": "N -0.37 8.73 1.48; H -1.24 8.66 2.07; H 0.28 9.17 2.15; N 3.08 6.29 1.48; H 2.21 6.22 2.07; H 3.73 6.73 2.16; N 2.31 8.90 2.74; H 2.03 9.55 3.48; H 2.06 7.96 3.05; N -1.15 4.02 2.74; H -1.43 4.67 3.48; H -1.39 3.08 3.05; N -2.87 8.90 2.74; H -3.15 9.55 3.48; H -3.11 7.96 3.05; N 4.03 4.02 2.73; H 3.76 4.66 3.48; H 3.79 3.07 3.04; N 6.54 3.85 1.48; H 5.67 3.78 2.07; H 7.18 4.28 2.16; N -0.37 1.41 1.48; H -1.24 1.34 2.07; H 0.28 1.84 2.16; N 2.31 1.58 2.74; H 2.03 2.22 3.48; H 2.07 0.63 3.04; N 5.76 6.46 2.74; H 5.48 7.10 3.48; H 5.52 5.51 3.04; N 7.48 1.58 2.74; H 7.20 2.23 3.48; H 7.24 0.64 3.05; N 4.81 8.73 1.48; H 3.94 8.66 2.07; H 5.46 9.17 2.16; N 4.81 1.40 1.48; H 3.94 1.34 2.07; H 5.45 1.84 2.15; N -2.10 6.29 1.48; H -1.45 6.72 2.15; H -2.96 6.22 2.07; N 1.36 3.85 1.48; H 0.49 3.78 2.07; H 2.00 4.29 2.16; N 0.58 6.46 2.73; H 0.34 5.52 3.04; H 0.30 7.11 3.48"}}], "denser_layers": "With 17 copies PET-MAD's relaxations left no such layer: two copies came within bonding distance (30 starts); one of the slab's atoms left its site (2 starts). DFT didn't try that count. Beyond 15 in the cell further copies bind over 3.5 eV more weakly than a lone one in rev-vdW-DF2, so those rows are forced packings. A real layer may saturate well before that, or take up more by rebuilding the face further.", "lower_structures": ["In rev-vdW-DF2, with 15 in the cell, a start in which one of the slab's atoms left its site ended 1.58 eV a cell lower, so that layer is at best metastable.", "In rev-vdW-DF2, with 16 in the cell, a start in which one of the slab's atoms left its site ended 5.11 eV a cell lower, so that layer is at best metastable."], "whether_the_methods_agree_on_further_copies": {"margin_eV": 0.05, "on_each_member's_sign": {"agree": 2, "disagree": 3, "too_close_to_tell": 1}, "on_each_pair's_order": {"agree": 13, "disagree": 1, "too_close_to_tell": 1}}, "doubts": ["Some of these results are doubtful; see the notes after them."], "notes_on_the_results": {"doubts": ["With 12, 14, 15, 16 in the cell, atoms of the slab move by up to 1.6 Å, which the listed structures don't show. So those energies include a lifting of atoms or a rebuilding of the face, which wasn't searched for itself. They can lie several eV a cell above the lowest, so no further copy's energy is listed between such a row and the next."]}, "run_times": ["a search for a fragment's layers with the learned potential PET-MAD (124 atoms): 4,623 s on 16 vCPUs (AMD EPYC).", "anneals by molecular dynamics, and relaxations with a learned potential, and not DFT, 10 runs (67 to 112 atoms): 93 to 118 s each on one shared H100.", "relaxations with a learned potential, and not DFT, 10 runs (67 to 112 atoms): 1 to 5 s each on one shared H100.", "rev-vdW-DF2 relaxation of a slab in our DFT code, 38 runs (64 to 112 atoms): 21 to 277 s each on 16 vCPUs (AMD EPYC, Intel Xeon).", "rev-vdW-DF2 single point on a slab in our DFT code, with a search for lower electronic states, 12 runs (64 to 112 atoms): 12 to 263 s each on 16 vCPUs (AMD EPYC).", "r²SCAN+rVV10 single point on a slab in our DFT code, with a search for lower electronic states, 11 runs (64 to 112 atoms): 55 to 173 s each on 16 vCPUs (AMD EPYC).", "optB88-vdW single point on a slab in our DFT code, with a search for lower electronic states, 11 runs (64 to 112 atoms): 19 to 54 s each on 16 vCPUs (AMD EPYC).", "RPBE single point on a slab in our DFT code, with a search for lower electronic states, 11 runs (64 to 112 atoms): 16 to 38 s each on 16 vCPUs (AMD EPYC).", "rev-vdW-DF2 force constants of an adsorbate by finite differences in our DFT code, 10 runs (67 to 112 atoms): 193 to 307 s each on 16 vCPUs (AMD EPYC, Intel Xeon)."]}